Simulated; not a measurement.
{"formula": "TaSe2", "space_group": "R3m", "property": "vacancy", "of": {"defect": "Ta vacancy", "charge": 0}, "method": {"name": "r²SCAN+rVV10 supercell, relaxed in a fixed cell", "program": "dft", "known_error": "In 25 pure metals the vacancy's energy was 0.3 eV from the measured one on average and up to 1.1 eV off, and five vacancies other than O's in compounds with a gap were 0.2 to 1.1 eV too low; no alloy or metallic compound was checked, and of magnetic compounds only two oxides, whose O vacancies were 0.3 and 0.9 eV too high."}, "notes": ["It is in an antiferromagnetic supercell of 60 atoms that repeats every 11.9 Å.", "In the compound the chemical potential of Ta is at most its element's, and wherever it is lower, the vacancy costs less by as much.", "A hybrid might put the form with bonded anions lowest, since a functional without exact exchange favours holes that are spread out. HSE with 34.5% exact exchange and spin–orbit coupling puts the Te–Te pair of CdTe's Cd vacancy 0.52 eV under the tetrahedral form (Kavanagh et al., arXiv:2103.00984).", "Only the neutral defect was calculated, though in a crystal with a gap a charged one may cost less.", "The values leave out spin–orbit coupling.", "The remaining notes are on the crystal's structure and ground state.", "The magnetic orders were compared without spin–orbit coupling, which is strong on Ta, and can change which is lowest.", "r²SCAN+rVV10 can choose the wrong magnetic order, or give one to a crystal that really has none."], "caution": "The crystal's structure or ground state is in some doubt; see the notes after the results.", "structure": {"cell": {"a": 3.451, "c": 19.483}, "sites": [["Ta", "3a", 0, 0, 0], ["Se", "3a", 0, 0, 0.2479], ["Se", "3a", 0, 0, 0.419]], "relaxed_in": "r²SCAN+rVV10", "starting_structure": "a calculated one from the Materials Project"}, "values": {"formation_energy_with_its_atom_put_in_its_element_eV": 4.92, "the_same_with_no_atom_moved_eV": 5.1, "element_as": "bcc Ta (space group Im-3m)", "change_of_net_moment_muB": 5.0}, "ground_state": {"method": "r²SCAN+rVV10", "program": "dft", "energy_above_hull_meV_per_atom": 0, "magnetic_order": "antiferromagnetic"}, "notes_on_the_results": {"notes": ["A magnetic order or a slight distortion makes its Ta atoms unlike, and this is the cheapest that was calculated.", "Relaxing moves the nearest atoms: 6 Se by 0.01 Å outwards on average.", "The crystal's gap in r²SCAN+rVV10 is 0.15 eV, and the vacancy leaves no level deep in it, and no free electrons or holes.", "A learned potential (PET-OMat) gave DFT its first guesses. It also pushed the atoms around this vacancy to look for other minima, and the lowest that it reached in that way led DFT to a higher form. 12 further starting structures for DFT had a new bond or two between the vacancy's anions. Those gave no clearly lower form. Also relaxed: another Ta from a pushed guess, at the same energy (its largest move is Se's 0.49 Å and its shortest new contact is Se–Se at 2.42 Å); another Ta from a starting structure with bonded anions, 0.04 eV higher (its largest move is Se's 0.48 Å, its shortest new contact is Se–Se at 2.41 Å and its highest filled level lies about 0.1 eV above the valence band); Ta from a pushed guess, 0.04 eV higher (its largest move is Se's 0.47 Å and its shortest new contact is Se–Se at 2.41 Å); another Ta from its first guess, 0.06 eV higher.", "The remaining notes are on the crystal's structure and ground state.", "In its magnetic order, a distortion shifts atoms by up to 0.01 Å, which is averaged out in the structure that is given.", "Calculated moments can open a gap as narrow as this crystal's in one that is really a metal, as r²SCAN's do in TaSe₂, though a real gap may also be wider."]}, "run_times": {"this_property": ["The learned potential PET-OMat, relaxations of a supercell with a vacancy (59 atoms, 2 defect positions): 26 s on 16 vCPUs (Intel Xeon).", "r²SCAN+rVV10 relaxation in a fixed cell, 19 runs (2×2×2 k-mesh, spin-polarised): from 71 s (59 atoms, 5 steps) to 4.9 min (59 atoms, 10 steps) on 16 vCPUs (AMD EPYC), summing to 55 min.", "r²SCAN+rVV10 single point, 33 runs (spin-polarised): from 31 s (12 atoms, 160 k-points) to 7.6 min (59 atoms, 32 k-points) on 16 vCPUs (AMD EPYC), summing to 56 min.", "r²SCAN+rVV10 single point (12 atoms, 40 k-points, spin-polarised): 14 s on 4 vCPUs (AMD EPYC).", "Together these used 30 vCPU-hours.", "Its runs, timed or not, include those on the perfect crystal, but not any shared ones behind its element's energy."]}}